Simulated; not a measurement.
{"material": "amorphous Hf₀.₇Ta₀.₃O₂.₁₅ on SiGe₃", "family": "amorphous insulators on silicon, germanium and other cubic channels", "design": {"channel": "SiGe3", "host": "Hf", "guest": "Ta", "share": 0.3, "nitrogen": 0}, "what": "band alignment of amorphous Hf₀.₇Ta₀.₃O₂.₁₅ and SiGe₃(001), as the mean of 10 stacks", "method": "A stack is periodic, with two abrupt interfaces on SiGe₃(001), and has no native oxide, interlayer, hydrogen or fixed charge. The insulator has just enough extra anions to take the electrons of the faces' cut bonds. The channel is an unstrained, ordered cell of eight atoms, and not a random alloy. The insulator was melted and quenched between the faces by the learned potential PET-MAD, with every mass set to 25 u, under restraints that keep the channel whole, its back bonds free of anions, the anions apart and the film unpolarised. Then r²SCAN relaxed it for up to about eight steps at one k-point, with the channel's inner planes held, and lined up the two sides by the potentials at their atoms. The insulator's edges are medians over 6 cells of the glass alone, which PET-MAD quenched and r²SCAN relaxed. They are from PBE0 with 1/ε∞ of exact exchange, in one snapshot of PET-MAD's zero-point and 300 K vibrations. The channel's edges are HSE06's at r²SCAN's lattice, with the valence edge raised as spin–orbit coupling raises r²SCAN's. The code is our DFT code, but for the channel's lattice and spin–orbit shift and the glass's ε∞, which are VASP's. The optical permittivity is from r²SCAN in VASP.", "check_against_measurements": {"summary": "This method failed its check, against internal photoemission from one group on 12 channels and photoemission from seven groups on silicon. Between channels, a change in the insulator's conduction edge over the channel's valence edge was 0.68 eV off (root mean square), where 0.5 was allowed and predicting no change gives 0.70. A change of insulator was 0.69 eV off for electrons, against 0.64, and 0.87 for holes, against 0.92. Without silica, both were about twice as far off as predicting no change. Against internal photoemission, the conduction edges of insulators other than silica lay 0.5 eV too low on silicon, on average, and 0.5 eV too high on germanium. Barriers for holes were 0.7 eV too high on average, and Al₂O₃'s and HfO₂'s on silicon 0.9 to 2.3 eV too high. Nine of the alloy channels weren't compared, SiGe among them. The channel's gap, which the barrier for electrons subtracts, is unchecked, as are the density, the permittivity and the bonds.", "properties": {}}, "caveats": ["The potential feels no long-range field, and it sets where the ions near the interface end up, and so the interface's dipole. Melting eight pairs again in r²SCAN moved their mean barriers by up to 0.7 eV, and the standard errors leave that out.", "A stack has a gap if r²SCAN gives it over 0.3 eV at its one k-point. The others are averaged in, and the mean is unsound if they are the majority.", "By our own rule, a cell is partly crystallised if its cations' strongest Bragg peak is over half a perfect crystal's. Glassy ones have 0.15 to 0.4 of it, and some lie between.", "The hybrid's gaps of these glasses can miss those of real films by about 2 eV either way. Silica's is 9.9 eV against a measured 8.9 (Afanas'ev and Stesmans, 2000)."], "percent_of_stacks_with_a_gap": 90.0, "channel_gap_ev": 0.817, "values": {"electron_barrier_ev": 1.61, "hole_barrier_ev": 3.33, "insulator_gap_ev": 5.757, "density_g_cm3": 8.324, "optical_permittivity": 4.123}, "standard_errors_of_sampling": {"electron_barrier_ev": 0.13, "hole_barrier_ev": 0.114, "insulator_gap_ev": 0.126, "density_g_cm3": 0.115, "optical_permittivity": 0.044}, "standard_deviation_between_stacks_ev": 0.294, "with_the_glass_edges_from": {"r2scan": {"electron_barrier_ev": 1.015, "hole_barrier_ev": 2.463}, "hse06": {"electron_barrier_ev": 1.424, "hole_barrier_ev": 3.16}, "dielectric_dependent_pbe0_at_rest": {"electron_barrier_ev": 1.788, "hole_barrier_ev": 3.501}}, "partly_crystallised_but_counted_with_the_rest": {"stacks": "0 of 10", "cells_of_the_glass": "0 of 6"}, "definitions": "The barrier for holes is the channel's valence edge less the insulator's, and that for electrons is the insulator's conduction edge less the channel's. By our own rule, the glass's valence edge passes over one filled level for every 20 anions, which in oxides usually puts it 0.2 to 0.7 eV under the highest, and with nitrogen can put it further. Its conduction edge passes over up to as many empty levels that are spread over fewer than ten atoms.", "run_times": ["r²SCAN and HSE06 on the channel's crystal in our DFT code (8 atoms): 227 s on 16 vCPUs (AMD EPYC).", "melt, quench and vibrations of the glass with PET-MAD, 6 runs (104 atoms): 1,465 to 3,469 s each on 4 vCPUs (AMD EPYC, Intel Xeon).", "r²SCAN relaxation of the glass in our DFT code, 6 runs (104 atoms): 164 to 480 s each on 16 vCPUs (AMD EPYC).", "levels of the glass in our DFT code, once with HSE06 and twice with dielectric-dependent PBE0, 6 runs (104 atoms): 425 to 805 s each on 16 vCPUs (AMD EPYC, Intel Xeon).", "melt and quench of the insulator on the channel with PET-MAD, 10 runs (230 atoms): 568 to 1,726 s each on 16 vCPUs (AMD EPYC, Intel Xeon).", "r²SCAN relaxation of the stack in our DFT code, 10 runs (230 atoms): 247 to 760 s each on 16 vCPUs (Intel Xeon)."]}